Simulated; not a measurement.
{"formula": "Cr3B4", "space_group": "Immm", "property": "Bader charges", "method": {"name": "r²SCAN, with Bader's analysis of the density", "program": "our DFT code", "known_error": "In our tests on over 100 crystals, our DFT code's and VASP's mean charges of an element differed by 0.01 e in the median, and by about 0.3 e at most, in perchlorates, where our DFT code's match a calculation with all the electrons."}, "notes": ["Sites are numbered by element in the order of the structure's list, and are given only where an element's atoms differ by 0.05 e or more.", "A Bader charge is not an oxidation state: in a salt it's usually smaller, and in an alloy it also counts how the atoms share the space.", "Our own script averages the atoms' charges, and gives any maximum of the density on a bond between two like atoms of a non-metal or metalloid to those atoms.", "Electrons between the atoms, as in an electride, count as an atom's unless the density has a maximum there.", "The remaining notes are on the crystal's structure and ground state.", "r²SCAN puts the magnetic metals Cr, Fe and Co too low in energy beside many of their compounds, so one that has been made can seem unstable, most of all where that element is among its competing phases.", "r²SCAN can give a metal moments that are too large, or that the real one lacks, and can choose the wrong order."], "caution": "The crystal's structure or ground state is in some doubt; see the notes after the results.", "values": {"mean_charges_e": {"Cr": 0.96, "B": -0.72}, "charges_of_unlike_sites_e": {"Cr1": 1.11, "Cr2": 0.89, "B1": -0.68, "B2": -0.76}, "mean_basin_volumes_Å3": {"Cr": 8.7, "B": 7.9}}, "structure": {"cell": {"a": 2.913, "b": 3.066, "c": 12.849}, "sites": [["Cr", "2a", 0, 0, 0], ["Cr", "4j", 0.5, 0, 0.1853], ["B", "4i", 0, 0, 0.4337], ["B", "4j", 0.5, 0, 0.3592]], "relaxed_in": "r²SCAN", "starting_structure": "a measured one from the Crystallography Open Database"}, "ground_state": {"method": "r²SCAN", "program": "our DFT code", "energy_above_hull_meV_per_atom": 11, "magnetic_order": "antiferromagnetic"}, "notes_on_the_results": {"notes": ["The remaining notes are on the crystal's structure and ground state.", "In its magnetic order, a distortion strains the crystal by up to 0.5%, which is averaged out in the structure that is given."]}, "run_times": {"this_property": ["Our DFT code, r²SCAN single point with Bader charges (14 atoms, 756 k-points, spin-polarised): 72 s on 16 vCPUs (Intel Xeon)."]}}